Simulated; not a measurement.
{"film": "amorphous Ga₂O₃", "defect": "one added H", "method": "Plane-wave PAW DFT in VASP 6.6.1, with the potentials In_d, Ga_d_GW, Zn, O and H, at 450 eV, in a periodic amorphous cell of about 72 metal atoms, made self-consistent at the one k-point (¼, ¼, ¼). Each run begins with a rough one in PBEsol, which in a charged cell gives a BRMIX warning, as it starts from neutral atoms. Every run is a single point at a structure that r²SCAN relaxed in our DFT code, in a cell that a learned potential had quenched. A defect's structure is a minimum from a search about one site. It needn't be the lowest there, nor its charge the stable one. The cell has one defect for about 100 O, and a uniform background cancels any charge. Its O are matched to the perfect film's by the least movement, which also names any vacant site, and a distance from the defect is from the nearest of that site and its H. r²SCAN and LAK are meta-GGAs, and HSE06 is a screened hybrid. A shift is a core electron's binding energy, as XPS sees it, less its element's mean in the perfect cell. An initial-state shift has no hole, and is that of the depth of r²SCAN's 1s level, for the metals too. A shift with the hole comes from the cost in total energy of taking an electron from one atom's O 1s, In 3d, Ga 2p or Zn 2p shell and out of the cell, while the valence electrons relax, without spin, and the atoms and the other core electrons are held. That cost less the 1s level's depth is set against its mean over eight O, or two atoms of that metal, drawn at random from the perfect cell, and the difference is added to the initial-state shift. A defect's cell is aligned with the perfect one on the levels of the half of the atoms that lie furthest from the defect. The atoms described are any hydroxyl's O, the nearest metal to any H on metal and, where electrons are trapped, the nearby metal or pair of metals whose spheres gain most s electrons in r²SCAN. Beside an H, those must also match the metals that hold the electrons in our DFT code. If that leaves no O or no metal, the most changed one is added, which is that within 4 Å whose 1s level the defect moves most, up or down. In, Ga and Zn count as bonded to O within 2.65, 2.35 and 2.5 Å, and to H within 2.45, 2.2 and 2.25, and H to O within 1.3.", "film's_making": "The film is modelled by 8 cubic, periodic and stoichiometric cells of 180 atoms, with no surface and no hydrogen of their own. A learned potential cooled each from a melt, at 10 K/ps from 1,900 to 700 K, at no pressure. r²SCAN relaxed the cells to zero pressure, though a cube keeps a shear stress of about 1 GPa, and aged them: it put a vacancy (neutral, and +2) or a proton at each O, or a hydride beside each metal atom, relaxed, undid that and relaxed again, and kept any form that was over 0.04 eV lower with no O–O or metal–metal bond. A wider search can still find lower ones. A sputtered or ALD film isn't made so, and its structure may differ.", "known_errors": "An initial-state shift can have the wrong sign beside a defect: in our first 450 or so defects, r²SCAN's hole added 0.4 to 1.0 eV at a hydroxyl, and took 0.3 to 1.0 eV from a metal with trapped electrons, 0.2 ± 0.1 from a hydride's metal and 0.1 ± 0.2 from an O beside a vacancy. Beside a charged defect that was alone, with no free carriers, the shifts would be roughly 0.2 eV higher for each positive charge and lower for each negative one, which can be 100% of them, and that isn't added. The few drawn atoms leave the zero of the shifts with a hole unsure by about 0.04 eV, or 8% of a shift of 0.5 eV. In five defects' cells, a cutoff of 600 eV or four k-points moved r²SCAN's shifts by at most 0.01 eV, or 2% of their mean size. Between gases, such shifts were within about 5% of those of PySCF with all electrons, though each metal had only two or three gases. No larger cell was tried, and no second code has repeated a film.", "lab_check": "Against hydroxyls' measured O 1s shifts in eight crystalline hydroxides and oxyhydroxides, r²SCAN's were 14% (0.16 eV) off on average, mostly too small, which passes our bar of 25%. LAK's and HSE06's were 12% off. In amorphous InGaZnO₄, ZnGa₂O₄ and ZnAl₂O₄, seven separations of O 1s from a metal's line, less the same in that metal's own oxide, were 92% (0.23 eV) off in r²SCAN, which misses that bar, though the sources themselves scatter by 0.1 to 0.3 eV. The shifts of metal–metal bonds in GaSe and InSe had the right sign and were 33% too small, but are too few for a test. No shift at a vacancy or a hydride was checked.", "series": "XPS shifts: added H atoms in amorphous Ga₂O₃", "cell": {"name": "cell 2, site 103", "atoms_with_no_defect": "Ga72 O108", "side_Å": 12.88, "film's_density_g/cm³": 5.26}, "charge": "−1", "hydrogen_is": "a hydroxyl", "atoms_within_4_Å_of_the_defect_or_described_below,_by_their_numbers_in_this_cell,_xyz_in_Å": "H 180: 0.00 0.00 0.00; O 176: -0.49 0.48 -0.69; O 103: 0.09 -1.37 1.51; Ga 32: -2.08 1.41 -0.05; Ga 52: 0.38 1.02 -2.28; Ga 44: -1.75 -1.48 1.32; O 178: 0.18 1.38 2.29; Ga 1: 1.37 -0.17 2.32; Ga 62: 0.86 -1.88 -1.78; O 140: 2.01 -1.89 -0.27; O 166: -2.41 0.25 1.38; O 161: 2.65 0.50 1.11; O 104: 1.40 -0.40 -2.78; O 80: -2.34 -2.10 -0.27; O 168: -1.13 2.96 0.14; Ga 0: -1.47 -2.31 -2.08; Ga 9: 0.17 3.13 1.51; Ga 53: 3.46 -0.81 0.06; Ga 64: 1.23 -2.96 1.58; O 118: 1.70 3.15 0.49; O 156: 1.88 2.04 -2.38; O 133: -1.08 1.68 -3.12; O 99: -3.26 1.08 -1.49", "about_this_form": ["Its H is bonded as at charge +1, and metals nearby trap the two further electrons. Except in Ga-rich films with no In, such forms nearly always lie over their site's form at +1 in HSE06, even with the Fermi level at the conduction edge.", "The film doesn't go back once this defect is undone, so its changes include a lasting rearrangement."], "atoms": [{"line": "O 1s of atom 176", "is": "a hydroxyl's O", "neighbours_(and_how_many_O_each_metal_has)": "Ga at 1.89 Å (4 O), Ga at 1.95 Å (5 O); H at 0.974 Å", "from_the_defect_Å": 0.97, "in_the_perfect_film": "Ga at 1.87 Å (4 O), Ga at 1.88 Å (4 O), Ga at 2.15 Å (5 O)", "moved_from_there_Å": 0.7, "initial-state_shift_in_r²SCAN_eV": 1.3, "of_which_the_change_from_the_perfect_film_eV": 1.02, "shift_with_the_hole_eV": {"r²SCAN": 1.93, "LAK": 2.06, "HSE06": 1.95}}, {"line": "Ga 2p of atom 62", "is": "a metal with a share of the trapped electrons", "neighbours": "O at 1.86, 1.90 and 1.98 Å; nearest metal Ga at 2.40 Å", "from_the_defect_Å": 2.73, "in_the_perfect_film": "O at 1.81, 1.82, 1.84 and 1.90 Å; nearest metal Ga at 2.85 Å", "moved_from_there_Å": 0.42, "s_electrons_gained_in_r²SCAN": 0.12, "initial-state_shift_in_r²SCAN_eV": 0.0, "of_which_the_change_from_the_perfect_film_eV": -0.07, "shift_with_the_hole_eV": {"r²SCAN": -0.39, "LAK": -0.43, "HSE06": -0.43}}, {"line": "Ga 2p of atom 0", "is": "a metal with a share of the trapped electrons", "neighbours": "O at 1.87, 2.00, 2.02 and 2.16 Å; nearest metal Ga at 2.40 Å", "from_the_defect_Å": 3.44, "in_the_perfect_film": "O at 1.83, 1.88, 1.89, 1.92 and 2.15 Å; nearest metal Ga at 2.89 Å", "moved_from_there_Å": 0.71, "s_electrons_gained_in_r²SCAN": 0.11, "initial-state_shift_in_r²SCAN_eV": -0.14, "of_which_the_change_from_the_perfect_film_eV": -0.02, "shift_with_the_hole_eV": {"r²SCAN": -0.51, "LAK": -0.55, "HSE06": -0.54}}], "other_atoms_within_4_Å": {"columns": "the atom (and its neighbours), its distance from the defect in Å, its initial-state shift in r²SCAN, and the change in that from the perfect film, in eV", "rows": ["O 103 (Ga3) 2.04 0.24 0.23", "Ga 32 (5 O, was 4 O) 2.51 0.58 0.00", "Ga 52 (4 O) 2.52 0.29 0.28", "Ga 44 (4 O) 2.65 -0.11 -0.22", "O 178 (Ga3) 2.68 0.34 0.01", "Ga 1 (5 O) 2.70 0.04 0.11", "O 140 (Ga4) 2.77 -0.06 -0.10", "O 166 (Ga3) 2.79 0.46 -0.06", "O 161 (Ga3) 2.92 0.27 0.14", "O 104 (Ga3) 3.14 -0.11 -0.35", "O 80 (Ga3) 3.16 -0.10 -0.23", "O 168 (Ga3) 3.17 0.38 -0.32", "Ga 9 (4 O) 3.48 0.03 -0.03", "Ga 53 (4 O) 3.55 0.01 0.06", "Ga 64 (6 O) 3.57 -0.01 0.12", "O 118 (Ga3) 3.62 -0.01 0.12", "O 156 (Ga3, was Ga2) 3.65 0.04 0.77", "O 133 (Ga3) 3.71 0.53 0.24", "O 99 (Ga3) 3.75 0.82 0.12"]}, "initial-state_shifts_in_r²SCAN_of_the_cell's_107_O_other_than_a_hydroxyl's": {"mean_change_from_the_perfect_film_of_the_12_within_4_Å_eV": 0.05, "greatest_eV": {"here": 0.82, "at_the_same_sites_in_the_perfect_film": 0.86}, "number_over_+0.8_eV": {"here": 1, "at_the_same_sites_in_the_perfect_film": 2}}, "rough_addition_to_the_shifts_beside_the_defect_if_it_were_alone,_with_no_background_or_free_carriers,_as_a_point_charge_in_the_film's_calculated_static_permittivity_eV": -0.24, "mean_seconds_for_one_hole_on_16_vCPUs,_with_the_last_two_starting_from_r²SCAN's_orbitals": {"the start in PBEsol": 252, "r²SCAN": 332, "LAK": 360, "HSE06": 2476}, "run_times": ["r²SCAN ground state, with core levels and field gradients, in VASP, 2 runs (180 to 181 atoms): 590 to 594 s each on 16 vCPUs (AMD EPYC).", "single points with a core hole in r²SCAN, then LAK, then HSE06, in VASP, 3 runs (181 atoms): 3,243 to 3,579 s each on 16 vCPUs (AMD EPYC, Intel Xeon).", "LAK ground state, with core levels and field gradients, in VASP (181 atoms): 694 s on 16 vCPUs (AMD EPYC).", "HSE06 ground state, with core levels and field gradients, in VASP (181 atoms): 3,817 s on 16 vCPUs (AMD EPYC)."]}